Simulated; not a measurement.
{"fragment": "CH3N(CH2)CH3", "formula": "C3H8N", "face": "Mo(110)", "about": "Part of a network of reactions for the thermal atomic layer deposition of Mo on itself. The slab was cut from the crystal at rev-vdW-DF2's lattice (a = 3.149 Å), and is 6.7 Å thick, with its lowest 50% of atoms held. In rev-vdW-DF2's tests of this slab with Cl, CO and an adatom, a finer k-mesh than the energies' moved an energy of adsorption by up to 0.03 eV (1.5%), a wider cell (where the site was the same) by 0.02 eV (0.8%), and more held layers by 0.02 eV (0.9%), where the percentages are of those energies' mean size. ", "method": "Plane-wave PAW DFT. rev-vdW-DF2 made the structures and vibrations, from starts that learned potentials proposed, and r²SCAN+rVV10, optB88-vdW and RPBE are single points on those structures. optB88-vdW is close kin to rev-vdW-DF2, so their agreement shows little, and RPBE has no dispersion, so it binds large fragments too weakly. A star marks what is adsorbed. Each fragment is alone in its cell on a clean face, where a film that grows is crowded and rough. Energies are electronic, with no zero-point energy unless they say so. The slab is Mo64, with its lowest 32 atoms held, in a cell of 1.12 nm² by 25 Å, with a dipole correction. Its k-mesh is 2×2 shifted for structures and 3×3 for energies, which are extrapolated from a Gaussian smearing of 0.2 eV. Each energy had a search for lower electronic states. rev-vdW-DF2's also tested for a magnet, and the other methods have spin only where it found one. Free molecules and solids were relaxed in rev-vdW-DF2 too, in cells and meshes of their own, and each method has one cutoff for them and the slab. Atoms count as bonded within 1.22 times the sum of their covalent radii plus 0.1 Å, and hollows of different stacking aren't told apart. Wavenumbers are with the slab held still, so by the reduced mass the stretch of a bond to one of its atoms is too low, by up to about half where that atom is much the lighter.", "search": "The learned potential PET-MAD relaxed 112 starts, which were made by docking it at random sites. It then tried 64 changes to the lowest. Another learned potential relaxed 144 more starts. DFT relaxed 3 of the proposed structures.", "known_errors": ["Against 9 binding energies of H, O and small molecules on Ru, Rh and Ir, derived from measurements, the mean absolute error was 0.33 eV (29% of the mean size) in rev-vdW-DF2, 0.49 (43%) in r²SCAN+rVV10, 0.33 (29%) in optB88-vdW and 0.29 (25%) in RPBE. In rev-vdW-DF2, all of them were too strong. RPBE's error is mostly that of NH₃ and two alkanes, which it binds too weakly or not at all. In rev-vdW-DF2, 7 differences between them of over 0.2 eV (0.61 on average) were 25% off, and 100% had the right sign. So rev-vdW-DF2 missed our pass mark (0.2 eV and 25%, with differences under 50% off and 85% right in sign). Trends between faces are barely tested. No measured case had a halogen, a precursor or a large ligand, or was on Mo or a compound.", "A random 75 early fragments were searched again, about three times as hard and from another seed. In rev-vdW-DF2 that found a state over 0.1 eV lower (3% of a mean formation energy) in 6 of them, by at most 0.8 eV. The larger ones among them had had about 50 to 65 starts on PET-MAD, where later ones have 112."], "formation_energy_eV": {"reaction": "3 CH4(g) + NH3(g) → CH3N(CH2)CH3* + 3.5 H2(g)", "rev-vdW-DF2": 1.41, "r²SCAN+rVV10": 1.59, "optB88-vdW": 1.42, "RPBE": 3.12, "range": "1.71 eV, 91% of their mean size (0.18 eV without RPBE)", "signs": "agree"}, "in_rev-vdW-DF2": {"bonded": "C to 3 Mo; N to 1 Mo", "bonds_to_the_slab_Å": {"C1–Mo(s)": [2.3, 2.44, 2.59], "N4–Mo(s)": [2.24]}, "own_bonds_Å": {"C1–N4": 1.5, "N4–C5": 1.48, "N4–C9": 1.48}, "bader_charge_e": -0.45, "bader_charges_e": {"C1": -0.17, "N4": -0.98, "C5": 0.29, "C9": 0.3}, "work_function_eV": {"clean": 4.84, "with_it": 3.92}, "d_band_centre_of_the_bonded_atoms_when_clean_eV": -0.21, "largest_move_of_a_slab_atom_Å": 0.12, "wavenumbers_cm-1": "72 98 158 197 219 264 280 322 403 441 484 521 771 934 986 1044 1072 1115 1156 1206 1210 1298 1372 1395 1407 1421 1430 1439 2640 2797 2856 2891 2919 2961 3026 3029", "poses_and_their_eV_above_it_on_the_structures_mesh": [["C to 3 Mo; N to 1 Mo", 0.0], ["C to 3 Mo; N to 1 Mo", 0.09]], "structure_Å": "C1 0.00 0.00 1.84; H2 0.99 0.43 2.17; H3 -0.75 0.61 2.39; N4 -0.08 -1.43 2.29; C5 -1.28 -1.68 3.13; H6 -1.39 -2.76 3.27; H7 -1.17 -1.18 4.11; H8 -2.17 -1.29 2.62; C9 1.12 -1.86 3.04; H10 2.03 -1.62 2.46; H11 1.17 -1.34 4.01; H12 1.08 -2.95 3.19; Mo(s) -1.23 0.70 0.02; Mo(s) -0.28 -1.91 0.11; Mo(s) 1.52 0.65 0.04"}, "run_times": ["a search for a fragment's poses with the learned potential PET-MAD (76 atoms): 298 s on 16 vCPUs (AMD EPYC).", "relaxations with a learned potential, and not DFT (76 atoms): 28 s on one shared H100.", "rev-vdW-DF2 relaxation of a slab, 4 runs (64 to 76 atoms): 29 to 341 s each on 16 vCPUs (AMD EPYC, Intel Xeon).", "rev-vdW-DF2 single point on a slab, with a search for lower electronic states, 3 runs (64 to 76 atoms): 20 to 310 s each on 16 vCPUs (AMD EPYC).", "r²SCAN+rVV10 single point on a slab, with a search for lower electronic states, 2 runs (64 to 76 atoms): 166 to 522 s each on 16 vCPUs (AMD EPYC, Intel Xeon).", "optB88-vdW single point on a slab, with a search for lower electronic states, 2 runs (64 to 76 atoms): 41 to 177 s each on 16 vCPUs (AMD EPYC, Intel Xeon).", "RPBE single point on a slab, with a search for lower electronic states, 2 runs (64 to 76 atoms): 45 to 135 s each on 16 vCPUs (AMD EPYC, Intel Xeon).", "rev-vdW-DF2 force constants of an adsorbate by finite differences in the DFT code, 2 runs (76 atoms): 564 to 1,085 s each on 16 vCPUs (AMD EPYC, Intel Xeon)."]}